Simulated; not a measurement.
{"formula": "Sr3CoIrO6", "space_group": "C2/c", "property": "infrared spectrum", "method": {"name": "r²SCAN+U (U = 2.3 eV on Co), from the harmonic vibrations at Γ and the Born charges, with those charges from Berry phases, and with the electronic permittivity in HSE06", "program": "dft", "known_error": "In our tests of r²SCAN on 200 measured infrared and Raman lines of 41 crystals, half of the frequencies were within 1.6% and nine in ten within 7%, soft ones worst, but no intensity was compared with a measurement; none of those tests was on a magnet."}, "notes": ["In our tests HSE06's electronic permittivity was 5% below the measured one in MnO, and 7 to 25% below PBEsol+U's in four oxides.", "By symmetry, the optical modes are 14Ag + 16Bg, seen in Raman spectra alone; and 16Au + 17Bu, seen in infrared spectra alone.", "Only a few kinds of bond are examined in naming a mode's motion, so it may also stretch others.", "The lines are at their harmonic, transverse frequencies. Stability away from Γ wasn't calculated. Intensities are areas, averaged over directions and for a mole of the formula as it's written. A relative one has the largest as 100, and is null where symmetry forbids the line. Brackets give the direction of the field that is absorbed. Only the main shares of the kinetic energy are given.", "The values leave out spin–orbit coupling.", "The remaining notes are on the crystal's structure and ground state.", "The magnetic orders were compared without spin–orbit coupling, which is strong on Ir, and can change which is lowest.", "r²SCAN+U can choose the wrong magnetic order, or give one to a crystal that really has none.", "With a U, an order of the d orbitals can distort a crystal far more than it really does."], "caution": "Some of these results are doubtful; see the notes after them.", "structure": {"cell": {"a": 9.39, "b": 9.62, "c": 6.605, "beta": 93.19}, "sites": [["Sr", "4e", 0, 0.113, 0.25], ["Sr", "8f", 0.1822, 0.4308, 0.3826], ["Co", "4e", 0, 0.7436, 0.25], ["Ir", "4c", 0.25, 0.25, 0], ["O", "8f", 0.0564, 0.3453, 0.0289], ["O", "8f", 0.1267, 0.0889, 0.9073], ["O", "8f", 0.2289, 0.3189, 0.7141]], "relaxed_in": "r²SCAN+U (U = 2.3 eV on Co)", "starting_structure": "a calculated one from the Materials Cloud three-dimensional crystals database, as copied in the data set Massive Atomic Diversity"}, "values": {"infrared_active_lines": 33, "strongest_line_cm-1": 571, "its_intensity_km_per_mol": 866, "total_intensity_km_per_mol": 6480, "highest_polar_longitudinal_frequency_cm-1": 660, "lines": [{"frequency_cm-1": 70, "symmetry": "Bg", "relative_intensity": null, "raman_active": true, "kinetic_energy": "Co 58%, Sr 28%"}, {"frequency_cm-1": 102, "symmetry": "Bu (⊥ b)", "relative_intensity": 3, "raman_active": false, "kinetic_energy": "Ir 43%, Co 37%"}, {"frequency_cm-1": 114, "symmetry": "Ag", "relative_intensity": null, "raman_active": true, "kinetic_energy": "Sr 55%, Co 40%"}, {"frequency_cm-1": 115, "symmetry": "Au (∥ b)", "relative_intensity": 0, "raman_active": false, "kinetic_energy": "Sr 83%"}, {"frequency_cm-1": 116, "symmetry": "Bu (⊥ b)", "relative_intensity": 3, "raman_active": false, "kinetic_energy": "Sr 66%, Ir 25%"}, {"frequency_cm-1": 117, "symmetry": "Bg", "relative_intensity": null, "raman_active": true, "kinetic_energy": "Sr 96%"}, {"frequency_cm-1": 123, "symmetry": "Bu (⊥ b)", "relative_intensity": 1, "raman_active": false, "kinetic_energy": "Sr 92%"}, {"frequency_cm-1": 124, "symmetry": "Ag", "relative_intensity": null, "raman_active": true, "kinetic_energy": "Sr 98%"}, {"frequency_cm-1": 126, "symmetry": "Au (∥ b)", "relative_intensity": 0, "raman_active": false, "kinetic_energy": "Ir 67%, Sr 20%"}, {"frequency_cm-1": 130, "symmetry": "Bg", "relative_intensity": null, "raman_active": true, "kinetic_energy": "Sr 89%"}, {"frequency_cm-1": 131, "symmetry": "Bu (⊥ b)", "relative_intensity": 3, "raman_active": false, "kinetic_energy": "Sr 54%, Ir 22%, Co 20%"}, {"frequency_cm-1": 133, "symmetry": "Ag", "relative_intensity": null, "raman_active": true, "kinetic_energy": "Sr 67%, Co 29%"}, {"frequency_cm-1": 141, "symmetry": "Bu (⊥ b)", "relative_intensity": 12, "raman_active": false, "kinetic_energy": "Sr 38%, Ir 32%, Co 23%"}, {"frequency_cm-1": 142, "symmetry": "Au (∥ b)", "relative_intensity": 0, "raman_active": false, "kinetic_energy": "Ir 54%, Sr 36%"}, {"frequency_cm-1": 145, "symmetry": "Au (∥ b)", "relative_intensity": 8, "raman_active": false, "kinetic_energy": "Co 47%, Ir 29%, Sr 21%"}, {"frequency_cm-1": 157, "symmetry": "Bg", "relative_intensity": null, "raman_active": true, "kinetic_energy": "Sr 79%, Co 18%"}, {"frequency_cm-1": 158, "symmetry": "Ag", "relative_intensity": null, "raman_active": true, "kinetic_energy": "Sr 80%"}, {"frequency_cm-1": 169, "symmetry": "Bg", "relative_intensity": null, "raman_active": true, "kinetic_energy": "Sr 69%, Co 23%"}, {"frequency_cm-1": 170, "symmetry": "Bu (⊥ b)", "relative_intensity": 27, "raman_active": false, "kinetic_energy": "Sr 59%, Ir 20%"}, {"frequency_cm-1": 171, "symmetry": "Au (∥ b)", "relative_intensity": 33, "raman_active": false, "kinetic_energy": "Sr 51%, Co 29%"}, {"frequency_cm-1": 179, "symmetry": "Ag", "relative_intensity": null, "raman_active": true, "kinetic_energy": "Sr 64%, O 33%"}, {"frequency_cm-1": 185, "symmetry": "Bg", "relative_intensity": null, "raman_active": true, "kinetic_energy": "O 83%"}, {"frequency_cm-1": 186, "symmetry": "Au (∥ b)", "relative_intensity": 6, "raman_active": false, "kinetic_energy": "Sr 77%, Ir 15%"}, {"frequency_cm-1": 188, "symmetry": "Bu (⊥ b)", "relative_intensity": 18, "raman_active": false, "kinetic_energy": "Sr 83%"}, {"frequency_cm-1": 193, "symmetry": "Au (∥ b)", "relative_intensity": 0, "raman_active": false, "kinetic_energy": "Sr 66%, Ir 27%"}, {"frequency_cm-1": 194, "symmetry": "Bg", "relative_intensity": null, "raman_active": true, "kinetic_energy": "Sr 50%, Co 27%, O 23%"}, {"frequency_cm-1": 200, "symmetry": "Ag", "relative_intensity": null, "raman_active": true, "kinetic_energy": "O 70%, Sr 30%"}, {"frequency_cm-1": 203, "symmetry": "Bg", "relative_intensity": null, "raman_active": true, "kinetic_energy": "Sr 67%, O 26%"}, {"frequency_cm-1": 211, "symmetry": "Bg", "relative_intensity": null, "raman_active": true, "kinetic_energy": "O 93%"}, {"frequency_cm-1": 227, "symmetry": "Ag", "relative_intensity": null, "raman_active": true, "kinetic_energy": "O 98%"}, {"frequency_cm-1": 244, "symmetry": "Bu (⊥ b)", "relative_intensity": 21, "raman_active": false, "kinetic_energy": "Co 67%, Ir 17%"}, {"frequency_cm-1": 255, "symmetry": "Bg", "relative_intensity": null, "raman_active": true, "kinetic_energy": "O 70%, Co 27%"}, {"frequency_cm-1": 255, "symmetry": "Ag", "relative_intensity": null, "raman_active": true, "kinetic_energy": "O 88%", "motion": "stretches Co–O"}, {"frequency_cm-1": 275, "symmetry": "Bu (⊥ b)", "relative_intensity": 1, "raman_active": false, "kinetic_energy": "O 97%"}, {"frequency_cm-1": 290, "symmetry": "Bu (⊥ b)", "relative_intensity": 20, "raman_active": false, "kinetic_energy": "O 92%"}, {"frequency_cm-1": 302, "symmetry": "Au (∥ b)", "relative_intensity": 3, "raman_active": false, "kinetic_energy": "O 99%"}, {"frequency_cm-1": 306, "symmetry": "Bg", "relative_intensity": null, "raman_active": true, "kinetic_energy": "O 97%"}, {"frequency_cm-1": 307, "symmetry": "Au (∥ b)", "relative_intensity": 3, "raman_active": false, "kinetic_energy": "O 98%"}, {"frequency_cm-1": 317, "symmetry": "Bu (⊥ b)", "relative_intensity": 44, "raman_active": false, "kinetic_energy": "O 87%"}, {"frequency_cm-1": 322, "symmetry": "Au (∥ b)", "relative_intensity": 47, "raman_active": false, "kinetic_energy": "O 89%", "motion": "stretches Co–O"}, {"frequency_cm-1": 340, "symmetry": "Ag", "relative_intensity": null, "raman_active": true, "kinetic_energy": "O 98%"}, {"frequency_cm-1": 343, "symmetry": "Ag", "relative_intensity": null, "raman_active": true, "kinetic_energy": "O 98%"}, {"frequency_cm-1": 347, "symmetry": "Bg", "relative_intensity": null, "raman_active": true, "kinetic_energy": "O 83%, Co 17%", "motion": "stretches Co–O"}, {"frequency_cm-1": 355, "symmetry": "Bu (⊥ b)", "relative_intensity": 71, "raman_active": false, "kinetic_energy": "O 88%"}, {"frequency_cm-1": 356, "symmetry": "Au (∥ b)", "relative_intensity": 0, "raman_active": false, "kinetic_energy": "O 96%"}, {"frequency_cm-1": 375, "symmetry": "Bg", "relative_intensity": null, "raman_active": true, "kinetic_energy": "O 97%"}, {"frequency_cm-1": 378, "symmetry": "Bu (⊥ b)", "relative_intensity": 13, "raman_active": false, "kinetic_energy": "O 93%"}, {"frequency_cm-1": 387, "symmetry": "Au (∥ b)", "relative_intensity": 17, "raman_active": false, "kinetic_energy": "O 93%"}, {"frequency_cm-1": 399, "symmetry": "Bu (⊥ b)", "relative_intensity": 37, "raman_active": false, "kinetic_energy": "O 93%", "motion": "stretches Co–O"}, {"frequency_cm-1": 436, "symmetry": "Ag", "relative_intensity": null, "raman_active": true, "kinetic_energy": "O 100%", "motion": "stretches Co–O"}, {"frequency_cm-1": 481, "symmetry": "Au (∥ b)", "relative_intensity": 0, "raman_active": false, "kinetic_energy": "O 93%", "motion": "stretches Co–O"}, {"frequency_cm-1": 505, "symmetry": "Bu (⊥ b)", "relative_intensity": 44, "raman_active": false, "kinetic_energy": "O 88%", "motion": "stretches Ir–O"}, {"frequency_cm-1": 515, "symmetry": "Au (∥ b)", "relative_intensity": 8, "raman_active": false, "kinetic_energy": "O 89%", "motion": "stretches Ir–O"}, {"frequency_cm-1": 529, "symmetry": "Bu (⊥ b)", "relative_intensity": 97, "raman_active": false, "kinetic_energy": "O 89%", "motion": "stretches Ir–O"}, {"frequency_cm-1": 547, "symmetry": "Au (∥ b)", "relative_intensity": 92, "raman_active": false, "kinetic_energy": "O 91%", "motion": "stretches Ir–O"}, {"frequency_cm-1": 561, "symmetry": "Bg", "relative_intensity": null, "raman_active": true, "kinetic_energy": "O 100%", "motion": "stretches Ir–O"}, {"frequency_cm-1": 571, "symmetry": "Bu (⊥ b)", "relative_intensity": 100, "raman_active": false, "kinetic_energy": "O 91%", "motion": "stretches Ir–O"}, {"frequency_cm-1": 574, "symmetry": "Ag", "relative_intensity": null, "raman_active": true, "kinetic_energy": "O 100%", "motion": "stretches Ir–O"}, {"frequency_cm-1": 574, "symmetry": "Au (∥ b)", "relative_intensity": 15, "raman_active": false, "kinetic_energy": "O 91%", "motion": "stretches Ir–O"}, {"frequency_cm-1": 595, "symmetry": "Bg", "relative_intensity": null, "raman_active": true, "kinetic_energy": "O 100%", "motion": "stretches Ir–O"}, {"frequency_cm-1": 600, "symmetry": "Ag", "relative_intensity": null, "raman_active": true, "kinetic_energy": "O 99%", "motion": "stretches Ir–O"}, {"frequency_cm-1": 626, "symmetry": "Bg", "relative_intensity": null, "raman_active": true, "kinetic_energy": "O 100%", "motion": "stretches Ir–O"}, {"frequency_cm-1": 649, "symmetry": "Ag", "relative_intensity": null, "raman_active": true, "kinetic_energy": "O 100%", "motion": "stretches Ir–O"}]}, "ground_state": {"method": "r²SCAN+U", "program": "dft", "energy_above_hull_meV_per_atom": 0, "magnetic_order": "ferromagnetic", "kind_of_order_is_decided_in_this_method": false}, "notes_on_the_results": {"notes": ["The second strongest line, at 529 cm⁻¹, is 97% as strong as the strongest, so a small error could make them change places.", "The Born charges, as means over directions and each element's atoms, are 2.68 for Sr, 1.48 for Co, 3.21 for Ir and −2.12 for O. A line's dipole needn't follow from the mean Born charges, since their principal values run from 2.17 to 3.13 for Sr, from 1.08 to 2.10 for Co, from 1.39 to 5.17 for Ir and from −3.14 to −1.35 for O.", "The remaining notes are on the crystal's structure and ground state.", "The crystal's relaxation began in space group R-3c with 22 atoms in the primitive cell, and didn't keep that symmetry.", "The magnetic order is undecided, since the lowest states are too close to rank with confidence.", "The crystal has moments on Ir, which has no U, and in our tests on such compounds the gap in r²SCAN+U was typically a third of HSE06's."]}, "run_times": {"this_property": ["r²SCAN+U finite-difference Γ-point phonons with their ground state (22 atoms, 128 k-points, spin-polarised): 77 min on 16 vCPUs (AMD EPYC).", "r²SCAN+U single point with Berry-phase polarisation, 34 runs (22 atoms, 6×6×6 k-mesh, spin-polarised): 3.6 to 10 min each on 16 vCPUs (AMD EPYC), summing to 4.2 h.", "HSE06 single point (22 atoms, 30 k-points, spin-polarised): 9.0 min on 16 vCPUs (AMD EPYC).", "HSE06 DFPT permittivity and Born charges with their ground state (22 atoms, 30 k-points, spin-polarised): 62 min on 32 vCPUs (AMD EPYC).", "Together these used 124 vCPU-hours."]}}